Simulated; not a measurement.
{"film": "amorphous Ga–Zn oxide (Ga:Zn = 1:1)", "defect": "one added H", "method": "Plane-wave PAW DFT in VASP 6.6.1, with the potentials In_d, Ga_d_GW, Zn, O and H, at 450 eV, in a periodic amorphous cell of about 72 metal atoms, made self-consistent at the one k-point (¼, ¼, ¼). Each run begins with a rough one in PBEsol, which in a charged cell gives a BRMIX warning, as it starts from neutral atoms. Every run is a single point at a structure that r²SCAN relaxed in our DFT code, in a cell that a learned potential had quenched. A defect's structure is a minimum from a search about one site. It needn't be the lowest there, nor its charge the stable one. The cell has one defect for about 100 O, and a uniform background cancels any charge. Its O are matched to the perfect film's by the least movement, which also names any vacant site, and a distance from the defect is from the nearest of that site and its H. r²SCAN and LAK are meta-GGAs, and HSE06 is a screened hybrid. A shift is a core electron's binding energy, as XPS sees it, less its element's mean in the perfect cell. An initial-state shift has no hole, and is that of the depth of r²SCAN's 1s level, for the metals too. A shift with the hole comes from the cost in total energy of taking an electron from one atom's O 1s, In 3d, Ga 2p or Zn 2p shell and out of the cell, while the valence electrons relax, without spin, and the atoms and the other core electrons are held. That cost less the 1s level's depth is set against its mean over eight O, or two atoms of that metal, drawn at random from the perfect cell, and the difference is added to the initial-state shift. A defect's cell is aligned with the perfect one on the levels of the half of the atoms that lie furthest from the defect. The atoms described are any hydroxyl's O, the nearest metal to any H on metal and, where electrons are trapped, the nearby metal or pair of metals whose spheres gain most s electrons in r²SCAN. Beside an H, those must also match the metals that hold the electrons in our DFT code. If that leaves no O or no metal, the most changed one is added, which is that within 4 Å whose 1s level the defect moves most, up or down. In, Ga and Zn count as bonded to O within 2.65, 2.35 and 2.5 Å, and to H within 2.45, 2.2 and 2.25, and H to O within 1.3.", "film's_making": "The film is modelled by 8 cubic, periodic and stoichiometric cells of 162 atoms, with no surface and no hydrogen of their own. A learned potential cooled each from a melt, at 10 K/ps from 1,900 to 700 K, at no pressure. r²SCAN relaxed the cells to zero pressure, though a cube keeps a shear stress of about 1 GPa, and aged them: it put a vacancy (neutral, and +2) or a proton at each O, or a hydride beside each metal atom, relaxed, undid that and relaxed again, and kept any form that was over 0.04 eV lower with no O–O or metal–metal bond. A wider search can still find lower ones. A sputtered or ALD film isn't made so, and its structure may differ.", "known_errors": "An initial-state shift can have the wrong sign beside a defect: in our first 450 or so defects, r²SCAN's hole added 0.4 to 1.0 eV at a hydroxyl, and took 0.3 to 1.0 eV from a metal with trapped electrons, 0.2 ± 0.1 from a hydride's metal and 0.1 ± 0.2 from an O beside a vacancy. Beside a charged defect that was alone, with no free carriers, the shifts would be roughly 0.2 eV higher for each positive charge and lower for each negative one, which can be 100% of them, and that isn't added. The few drawn atoms leave the zero of the shifts with a hole unsure by about 0.04 eV, or 8% of a shift of 0.5 eV. In five defects' cells, a cutoff of 600 eV or four k-points moved r²SCAN's shifts by at most 0.01 eV, or 2% of their mean size. Between gases, such shifts were within about 5% of those of PySCF with all electrons, though each metal had only two or three gases. No larger cell was tried, and no second code has repeated a film.", "lab_check": "Against hydroxyls' measured O 1s shifts in eight crystalline hydroxides and oxyhydroxides, r²SCAN's were 14% (0.16 eV) off on average, mostly too small, which passes our bar of 25%. LAK's and HSE06's were 12% off. In amorphous InGaZnO₄, ZnGa₂O₄ and ZnAl₂O₄, seven separations of O 1s from a metal's line, less the same in that metal's own oxide, were 92% (0.23 eV) off in r²SCAN, which misses that bar, though the sources themselves scatter by 0.1 to 0.3 eV. The shifts of metal–metal bonds in GaSe and InSe had the right sign and were 33% too small, but are too few for a test. No shift at a vacancy or a hydride was checked.", "series": "XPS shifts: added H atoms in amorphous Ga–Zn oxide (Ga:Zn = 1:1)", "cell": {"name": "cell 1, site 110", "atoms_with_no_defect": "Ga36 Zn36 O90", "side_Å": 12.61, "film's_density_g/cm³": 5.17}, "charge": "−1", "hydrogen_is": "H on metal", "atoms_within_4_Å_of_the_defect_or_described_below,_by_their_numbers_in_this_cell,_xyz_in_Å": "H 162: 0.00 0.00 0.00; Zn 57: -1.51 0.34 0.60; Zn 44: 0.95 0.55 1.52; Zn 52: -0.69 -0.30 -2.14; O 80: -0.55 1.91 1.62; O 124: 1.17 0.03 -2.29; O 154: 0.27 -1.04 2.38; O 110: -2.38 0.15 -1.20; Zn 58: -0.24 -2.58 1.14; O 143: 1.23 -2.65 -0.14; Zn 62: 1.94 -1.57 -1.66; O 101: 2.75 0.97 0.86; Zn 68: 1.57 1.81 -1.88; O 94: -2.10 -2.36 0.56; O 150: -0.89 -2.25 -2.24; Ga 1: -0.33 3.30 0.42; O 75: -1.72 2.91 -0.74; O 97: -2.83 0.03 2.02; O 122: 1.27 3.26 -0.61; Zn 55: -1.38 -0.70 3.40; Ga 12: -3.14 1.86 -1.32; Ga 28: -1.78 -3.40 -1.07", "about_this_form": ["This form came from a search for H on metal, which usually isn't the lowest at this charge: in r²SCAN a hydroxyl beside a metal–metal bond is often lower.", "The film doesn't go back once this defect is undone, so its changes include a lasting rearrangement."], "atoms": [{"line": "O 1s of atom 97", "is": "the most changed O within 4 Å", "neighbours_(and_how_many_O_each_metal_has)": "Ga at 1.90 Å (4 O), Zn at 1.97 Å (3 O), Zn at 2.05 Å (4 O), Zn at 2.13 Å (4 O)", "from_the_defect_Å": 3.48, "in_the_perfect_film": "Ga at 1.89 Å (4 O), Zn at 1.97 Å (4 O), Zn at 2.00 Å (4 O), Zn at 2.13 Å (4 O)", "moved_from_there_Å": 0.18, "initial-state_shift_in_r²SCAN_eV": 0.4, "of_which_the_change_from_the_perfect_film_eV": 0.32, "shift_with_the_hole_eV": {"r²SCAN": 0.26, "LAK": 0.25, "HSE06": 0.25}}, {"line": "Zn 2p of atom 57", "is": "the nearest metal to an H on metal", "neighbours": "O at 1.97, 2.01 and 2.11 Å; H at 1.66 Å; nearest metal Zn at 2.64 Å", "from_the_defect_Å": 1.66, "in_the_perfect_film": "O at 1.94, 1.97, 2.01 and 2.03 Å; nearest metal Zn at 2.79 Å", "moved_from_there_Å": 0.16, "initial-state_shift_in_r²SCAN_eV": 0.74, "of_which_the_change_from_the_perfect_film_eV": 0.4, "shift_with_the_hole_eV": {"r²SCAN": 0.4, "LAK": 0.44, "HSE06": 0.38}}], "other_atoms_within_4_Å": {"columns": "the atom (and its neighbours), its distance from the defect in Å, its initial-state shift in r²SCAN, and the change in that from the perfect film, in eV", "rows": ["Zn 44 (4 O and 1 H, was 4 O) 1.88 0.24 -0.07", "Zn 52 (4 O) 2.27 -0.31 0.03", "O 80 (GaZn3) 2.56 0.20 -0.26", "O 124 (Zn3) 2.57 -0.61 -0.20", "O 154 (GaZn3, was Zn4) 2.61 -0.41 -0.20", "O 110 (GaZn3) 2.67 0.24 -0.28", "Zn 58 (5 O) 2.83 -0.38 0.23", "O 143 (GaZn3) 2.93 -0.43 0.07", "Zn 62 (4 O) 3.00 -0.22 -0.03", "O 101 (GaZn3) 3.04 0.14 -0.01", "Zn 68 (4 O) 3.05 0.31 0.13", "O 94 (Ga2Zn) 3.20 -0.03 0.24", "O 150 (Ga2Zn) 3.29 -0.12 -0.02", "Ga 1 (4 O) 3.34 0.16 0.03", "O 75 (Ga2Zn) 3.46 -0.12 0.04", "O 122 (GaZn3) 3.55 0.32 0.04", "Zn 55 (4 O) 3.74 -0.24 -0.05", "Ga 12 (4 O) 3.88 -0.23 -0.02", "Ga 28 (4 O, was 5 O) 3.98 0.15 0.05"]}, "initial-state_shifts_in_r²SCAN_of_the_cell's_90_O": {"mean_change_from_the_perfect_film_of_the_11_within_4_Å_eV": -0.02, "greatest_eV": {"here": 0.7, "at_the_same_sites_in_the_perfect_film": 0.8}, "number_over_+0.8_eV": {"here": 0, "at_the_same_sites_in_the_perfect_film": 1}}, "rough_addition_to_the_shifts_beside_the_defect_if_it_were_alone,_with_no_background_or_free_carriers,_as_a_point_charge_in_the_film's_calculated_static_permittivity_eV": -0.25, "mean_seconds_for_one_hole_on_16_vCPUs,_with_the_last_two_starting_from_r²SCAN's_orbitals": {"the start in PBEsol": 230, "r²SCAN": 292, "LAK": 349, "HSE06": 2763}, "run_times": ["r²SCAN ground state, with core levels and field gradients, in VASP, 2 runs (162 to 163 atoms): 585 to 800 s each on 16 vCPUs (AMD EPYC).", "single points with a core hole in r²SCAN, then LAK, then HSE06, in VASP, 2 runs (163 atoms): 3,087 to 4,181 s each on 16 vCPUs (AMD EPYC, Intel Xeon).", "LAK ground state, with core levels and field gradients, in VASP (163 atoms): 656 s on 16 vCPUs (AMD EPYC).", "HSE06 ground state, with core levels and field gradients, in VASP (163 atoms): 3,828 s on 16 vCPUs (AMD EPYC)."]}